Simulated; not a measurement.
{"step": "Rh(CH2CHCH2)(CO)2* → Rh(CO)2* + CH2CHCH2*", "face": "Rh(100)", "about": "Part of a network of reactions for the thermal atomic layer deposition of Rh on itself. The slab was cut from the crystal at rev-vdW-DF2's lattice (a = 3.811 Å), and is 7.6 Å thick, with its lowest 60% of atoms held. In rev-vdW-DF2 its surface energy is 14% above that of the lowest face that was tried, (111). In rev-vdW-DF2's tests of this slab with Cl, CO and an adatom, a finer k-mesh than the energies' moved an energy of adsorption by up to 0.01 eV (0.6%), a wider cell (where the site was the same) by 0.007 eV (0.4%), and more held layers by 0.02 eV (1.1%), where the percentages are of those energies' mean size.", "method": "Plane-wave PAW DFT in our DFT code. rev-vdW-DF2 made the structures and vibrations, from starts that learned potentials proposed, and r²SCAN+rVV10, optB88-vdW and RPBE are single points on those structures. optB88-vdW is close kin to rev-vdW-DF2, so their agreement shows little, and RPBE has no dispersion, so it binds large fragments too weakly. A star marks what is adsorbed. Each fragment is alone in its cell on a clean face, where a film that grows is crowded and rough. Energies are electronic, with no zero-point energy unless they say so. The slab is Rh80, with its lowest 48 atoms held, in a cell of 1.16 nm² by 25 Å, with a dipole correction. Its k-mesh is 2×2 shifted for structures and 3×3 for energies, which are extrapolated from a Gaussian smearing of 0.2 eV. Each energy had a search for lower electronic states. rev-vdW-DF2's also tested for a magnet, and the other methods have spin only where it found one. Wavenumbers are with the slab held still, so by the reduced mass the stretch of a bond to one of its atoms is too low, by up to about half where that atom is much the lighter. Reactants and products are each at their lowest found, and apart, from runs that aren't among those timed here. For a metal complex that any cycle doses, a whole silane, H2, O2, O3 and N2O, that is only among the forms in which it lands from the gas. Free molecules and solids were relaxed in rev-vdW-DF2 too, in cells and meshes of their own, and each method has one cutoff for them and the slab. Atoms count as bonded within 1.22 times the sum of their covalent radii plus 0.1 Å, and hollows of different stacking aren't told apart.", "search": "The learned potential PET-MAD began 32 scans, and refined the lowest, which it also tried at 24 other places. Another learned potential climbed from 32 copies of the lowest tops. DFT tried 3 of the lowest paths, and a lower one may exist. Moves between sites and conformers are taken to be faster than the step. One calculator jumped between all these structures, which is the likely cause of any warning on its trajectory's energy.", "known_errors": ["Against 15 barriers of small molecules on Ru, Rh, Ir and NiAl, derived from measurements (three are those of functionals that match molecular beams, one of them RPBE), the mean absolute error was 0.41 eV (46% of the mean size) in rev-vdW-DF2, 0.50 (55%) in r²SCAN+rVV10, 0.35 (39%) in optB88-vdW and 0.16 (18%) in RPBE. On average rev-vdW-DF2 put the 7 from the gas 0.56 eV (77%) too low, the 5 splittings on the surface 0.29 eV (31%) too low and the 3 recombinations 0.28 eV (22%) too high. In rev-vdW-DF2, 29 differences between them of over 0.2 eV (0.87 on average) were 58% off, and 86% had the right sign. So rev-vdW-DF2 missed our pass mark (0.2 eV and 25%, with differences under 50% off and 85% right in sign). RPBE met it. Trends between faces are barely tested. No measured case had a halogen, a precursor or a large ligand, or was on Mo or a silicide.", "In all 26 whole reactions that were checked against tabulated enthalpies (of metal halides, carbonyls and RuO₄), all four methods put the way from the gaseous precursor to the film too far uphill, by a mean 1.6 to 1.9 eV a molecule (47% to 57% of the mean size). Their spread doesn't show this error, and how it's shared among the steps is unknown.", "A random 162 steps were searched again on PET-MAD alone, about three times as hard and from another seed. In rev-vdW-DF2 its top was over 0.1 eV lower (about 14% of a typical barrier) in 24, and that much higher in 11. Only 10 of the lower ones were converged saddles that lead to the products, and those were at most 0.5 eV lower.", "As a test of the program alone, VASP made r²SCAN+rVV10 single points on the same structures for 1099 steps of smaller fragments without spin. Its barriers differed from our DFT code's by a mean 0.004 eV (0.6% of their mean size), and by at most 0.03."], "outcome": "The top is a saddle that was converged on DFT's forces, with a negative curvature along its mode. DFT relaxations from its two sides gave the structures before and after it. Those could stop at 0.05 eV/Å, so either may be a shelf and no true minimum.", "top_above_the_reactants_eV": {"rev-vdW-DF2": 0.24, "r²SCAN+rVV10": 0.31, "optB88-vdW": 0.16, "RPBE": 0.14, "range": "0.17 eV, 80% of their mean size (0.15 eV without RPBE)"}, "top_above_the_free_molecule_eV": {"rev-vdW-DF2": -3.49, "r²SCAN+rVV10": -4.05, "optB88-vdW": -3.43, "RPBE": -1.58, "range": "2.47 eV, 79% of their mean size (0.62 eV without RPBE)", "signs": "agree"}, "reaction_energy_eV": {"rev-vdW-DF2": -0.37, "r²SCAN+rVV10": -0.38, "optB88-vdW": -0.44, "RPBE": -0.48, "range": "0.11 eV, 26% of their mean size (0.07 eV without RPBE)", "signs": "agree"}, "rates": {"about": "By transition-state theory, at kT/h over the highest in free energy of the top and the two sides, with no tunnelling, diffusion or count of equivalent paths. Where two fragments meet, a constant is per site, and is to be multiplied by both coverages. The adsorbate's atoms vibrate harmonically on a rigid slab, with imaginary modes and those under 50 cm⁻¹ raised to that, which understates the entropy of what is loosely bound.", "°C": [200, 300, 400], "forward": {"rev-vdW-DF2_zero_point_change_to_the_top_eV": -0.05, "rev-vdW-DF2_prefactor_over_the_top_at_300_°C_per_s": "4.5e+13", "log10_rate_constant_per_s": {"rev-vdW-DF2": [11.5, 11.9, 12.2], "r²SCAN+rVV10": [10.8, 11.3, 11.7], "optB88-vdW": [12.4, 12.6, 12.8], "RPBE": [12.6, 12.8, 13.0], "range": [1.8, 1.5, 1.3], "range_without_RPBE": [1.6, 1.3, 1.1]}}, "backward": {"rev-vdW-DF2_zero_point_change_to_the_top_eV": -0.04, "rev-vdW-DF2_prefactor_over_the_top_at_300_°C_per_s": "7.2e+12", "log10_rate_constant_per_s": {"rev-vdW-DF2": [6.7, 7.8, 8.6], "r²SCAN+rVV10": [5.9, 7.1, 8.0], "optB88-vdW": [6.9, 8.0, 8.7], "RPBE": [6.7, 7.8, 8.6], "range": [1.0, 0.9, 0.7], "range_without_RPBE": [1.0, 0.9, 0.7]}}, "from_the_gas": {"about": "Of an ideal gas that is trapped at every collision, and then either leaves or takes this step, on 15 sites a nm².", "collisions_per_site_and_s_at_10_Pa": [5700.0, 5200.0, 4800.0], "log10_chance_per_collision": {"rev-vdW-DF2": [0.0, 0.0, 0.0], "r²SCAN+rVV10": [0.0, 0.0, 0.0], "optB88-vdW": [0.0, 0.0, 0.0], "RPBE": [0.0, 0.0, 0.0], "range": [0.0, 0.0, 0.0], "range_without_RPBE": [0.0, 0.0, 0.0]}}}, "in_rev-vdW-DF2": {"apart": {"Rh(CH2CHCH2)(CO)2*": "Rh to 4 Rh; C to 2 Rh (×2); H to 1 Rh; C to 1 Rh", "Rh(CO)2*": "Rh to 4 Rh; C to 1 Rh (×2)", "CH2CHCH2*": "C to 1 Rh (×2); C to 2 Rh"}, "along_the_path": {"before": {"eV_against_the_top_on_the_structures_mesh": -0.19, "parting_Rh1–C7_Å": 2.46, "bonded": "Rh to 4 Rh; C to 1 Rh (×4)"}, "top": {"eV_against_the_top_on_the_structures_mesh": 0.0, "parting_Rh1–C7_Å": 3.06, "bonded": "Rh to 4 Rh; C to 1 Rh (×3); C to 2 Rh"}, "after": {"eV_against_the_top_on_the_structures_mesh": -0.22, "parting_Rh1–C7_Å": 4.11, "bonded": "Rh to 4 Rh; C to 1 Rh (×4)"}}, "at_the_top": {"bonds_to_the_slab_Å": {"Rh1–Rh(s)": [2.6, 2.68, 2.7, 2.74], "C2–Rh(s)": [2.12], "C5–Rh(s)": [2.15], "C7–Rh(s)": [2.27, 2.41], "C10–Rh(s)": [1.98]}, "own_bonds_Å": {"C2–C5": 1.46, "C5–C7": 1.45, "Rh1–C10": 2.02, "C10–O11": 1.18, "Rh1–C12": 1.86, "C12–O13": 1.16}, "bader_charge_e": -0.37, "bader_charges_e": {"Rh1": 0.21, "C2": -0.11, "C5": -0.08, "C7": -0.17, "C10": 0.83, "O11": -1.09, "C12": 0.94, "O13": -1.11}, "work_function_eV": {"clean": 5.37, "with_it": 5.3}, "d_band_centre_of_the_bonded_atoms_when_clean_eV": -1.69, "largest_move_of_a_slab_atom_Å": 0.15, "wavenumbers_cm-1": "156i 23 46 47 84 94 107 126 138 200 281 301 346 362 381 395 409 415 456 469 580 667 792 889 915 962 964 1126 1145 1297 1334 1390 1798 1978 2427 2928 2983 3028 3049", "structure_Å": "Rh1 0.00 0.00 1.89; C2 4.02 -0.66 2.10; H3 3.11 -1.18 2.42; H4 4.93 -1.07 2.55; C5 3.94 0.79 2.09; H6 4.79 1.34 2.53; C7 2.67 1.49 2.00; H8 2.63 2.50 2.41; H9 1.82 0.84 2.39; C10 -1.63 1.19 2.06; O11 -2.35 1.48 2.94; C12 -0.26 -1.37 3.12; O13 -0.45 -2.25 3.85; Rh(s) 1.42 -1.26 0.00; Rh(s) 1.43 1.49 0.10; Rh(s) -1.31 -1.26 0.03; Rh(s) -1.34 1.54 0.13; Rh(s) 4.12 -1.22 0.05; Rh(s) 4.11 1.46 0.06"}}, "doubts": ["Some of these results are doubtful; see the notes after them."], "notes_on_the_results": {"doubts": ["On PET-MAD the molecule broke as it landed in 22 of 112 tries, so it probably also has a faster way to split than this one."]}, "run_times": ["a search for a fragment's poses with the learned potential PET-MAD (93 atoms): 1,747 s on 16 vCPUs (AMD EPYC).", "a search for a step's saddles with the learned potential PET-MAD (93 atoms): 2,587 s on 16 vCPUs (Intel Xeon).", "rev-vdW-DF2 search for a saddle and its ends in our DFT code, with the learned potential PET-MAD choosing the steps, 2 runs (93 atoms): 918 to 1,886 s each on 16 vCPUs (AMD EPYC, Intel Xeon).", "rev-vdW-DF2 relaxation of a slab in our DFT code (80 atoms): 67 s on 16 vCPUs (Intel Xeon).", "rev-vdW-DF2 single point on a slab in our DFT code, with a search for lower electronic states, 3 runs (80 to 93 atoms): 36 to 509 s each on 16 vCPUs (AMD EPYC).", "r²SCAN+rVV10 single point on a slab in our DFT code, with a search for lower electronic states, 2 runs (80 to 93 atoms): 157 to 328 s each on 16 vCPUs (AMD EPYC, Intel Xeon).", "optB88-vdW single point on a slab in our DFT code, with a search for lower electronic states, 2 runs (80 to 93 atoms): 66 to 129 s each on 16 vCPUs (AMD EPYC, Intel Xeon).", "RPBE single point on a slab in our DFT code, with a search for lower electronic states, 2 runs (80 to 93 atoms): 71 to 153 s each on 16 vCPUs (Intel Xeon).", "searches for saddles and their ends with a learned potential, and not DFT (93 atoms): 31 s on one shared H100.", "rev-vdW-DF2 force constants of an adsorbate by finite differences in our DFT code, 3 runs (93 atoms): 486 to 1,313 s each on 16 vCPUs (AMD EPYC)."]}